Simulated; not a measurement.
{"title": "H₂S breaking the Si–O back bond of (*O)₂SiF₂, on α-quartz SiO₂(0001) with 9.7 geminal silanols per nm²", "sort": "cleavage of a back bond", "process": "chemical etching, by neutral molecules or atoms in a vacuum, with no ions, light or solvent", "equation": "(*O)₂SiF₂ + H₂S(g) → (*O)SiF₂(SH) + *OH", "notation": "A star marks an atom that is bound to the rest of the solid, a dot a dangling bond, and (g) one molecule or atom in the gas.", "surface": "α-quartz SiO₂(0001) with 9.7 geminal silanols per nm². On the reacting Si atom, F and F took the place of OH and OH.", "molecules": ["H₂S, hydrogen sulfide"], "series": [{"series": "A molecule breaks one of a surface atom's bonds (the proton's relay: none; the surface: α-quartz SiO₂(0001) with 9.7 geminal silanols per nm²; the site: 1; the bond: to *O (a back bond); the atom's end groups: F₂; the atom's bonds to the solid: 2)", "what_changes": "the etchant", "here": "H₂S"}, {"series": "A molecule breaks one of a surface atom's bonds (the etchant: H₂S; the proton's relay: none; the surface: α-quartz SiO₂(0001) with 9.7 geminal silanols per nm²; the site: 1; the atom's end groups at first: F₂; the kind of bond: one to the solid; the earlier steps' gas: HF)", "what_changes": "the number of earlier steps on that atom", "here": "0, (*O)₂SiF₂, bond to *O (a back bond)"}], "method": {"slab": "The slab was cut from the bulk crystal, with five planes of Si. Its lowest layers are held at the bulk's places, and their cut bonds are capped with OH. Its top was annealed with the learned potential PET-MAD-S 1.6, and r²SCAN+rVV10 then chose among several forms. For this record DFT relaxed all but the 56 held atoms of the slab's 145 (Si₃₅H₂₆O₈₂F₂), in a periodic cell of 12.88 by 12.88 Å at 120° (1.44 nm²) that is 25 Å high. The cell's sides and the held atoms' places were set beforehand, with our DFT code, another plane-wave PAW code.", "dft": "Plane-wave PAW DFT in VASP 6.6.1, with a cutoff of 500 eV, the Γ point alone, Gaussian smearing of 0.01 eV and a dipole correction. Each gas is one molecule in a box, at the same cutoff. The PAW datasets are VASP's F_GW_new, H_GW, O_GW_new, S_h and Si, whose projectors are applied in real space on slabs. Structures were converged on r²SCAN+rVV10's own forces, to 0.03 eV/Å unless a doubt says otherwise, by our optimiser, in which a learned potential only chooses the next point. Each energy is then a single point from a fresh start, with its total moment held at a whole number. Where a closed shell on a slab had orbitals that polarise easily, or a narrow gap, a start with opposed moments was tried too, and a triplet if that won, if the gap was narrow or, in r²SCAN+rVV10, if one atom had filled and empty levels close together. A molecule with a small gap was tried at other total moments. Other methods began from r²SCAN+rVV10's moments, and on a slab kept an open shell's total. The lowest state is given, and that search can miss a lower one. The values in HSE06-D3(BJ), rev-vdW-DF2 and RPBE are such single points on r²SCAN+rVV10's structures, and not those methods' own minima or saddles. RPBE has no dispersion term, so can put a state that dispersion binds, as it does a large adsorbed molecule, far too high. Short launches in RPBE start each run, seed its spins, and print the charges of r²SCAN+rVV10's orbitals, which they then hold still. Their energies and forces, of which VASP can warn, aren't used. HSE06's exact exchange is on VASP's coarser grid (PRECFOCK = Fast), which by an estimate puts about 1% of such cases off by 0.02 to 0.05 eV, or over 10% of a small value.", "search": "Paths were searched with the potential PET-MAD (PET-MAD-S 1.6, learned from r²SCAN without spin), with D3(BJ) added. From 2 choices of reacting atoms it relaxed 179 poses with the bonds half made, tried to climb from 26 of them to saddles, and drove the bonds from 16 other starts, and found 41 paths, repeats included. 7 of the lowest paths were then tried in DFT. The record gives one that runs downhill from the gas if there is one, and otherwise the lowest, preferring those without side reactions. Each saddle has a negative curvature in DFT, and was followed down on both sides. A lower path, or another reaction altogether, may exist. Any barrier between the gas and the path's start wasn't searched for in DFT. Beside those counts, a second search from 34 new starts, with another learned potential, offered DFT two further paths. The lowest product was also sought by a second search, from new starts.", "clusters": "A value “on a cluster” is the slab's in HSE06-D3(BJ), plus the named method's less HSE06-D3(BJ)'s on H6F2O2SSi2, which is cut from each structure around the reacting atoms, with H on its 4 cut bonds. A gas is its own cluster. Those runs are PySCF's, all-electron and scalar-relativistic (X2C), with density fitting and no counterpoise correction. The functionals are in x2c-TZVPPall with added diffuse functions, and the VV10 and rVV10 terms are evaluated on densities that were converged without them. CCSD(T) is on restricted Hartree–Fock orbitals in x2c-TZVPPall, with a frozen core, and without the empty natural orbitals that MP2 and HSE06 hardly fill. MP2 adds those orbitals and the step to x2c-QZVPPall with diffuse functions, without extrapolating. Whatever the cluster leaves out, such as most of a molecule's binding by dispersion, stays the hybrid's. As a test of the cut, the change from r²SCAN+rVV10 to HSE06-D3(BJ) in the barrier differs by 0.00 eV between cluster and slab, or 0% of that value. In six steps of deposition, ωB97M-V's values on a cluster lay a mean 0.07 eV (6%) from its values on the whole slab in our DFT code, mostly binding more, and 0.19 eV (25%) for one adsorption.", "zero_point_terms": "They are harmonic, from the vibrations of 9 atoms at and around the reacting bonds, with all the others held. DFT's are from central differences of 0.03 Å, which soften the turning of an X–H, so that a free H₂'s or HF's reads up to about 200i cm⁻¹. "}, "known_errors": ["Where 17 saddles from the same search were set against experiments, mostly for small molecules on silicon and metals, r²SCAN+rVV10's energy from the gas was off by 0.38 eV on average (70% of their mean size), and too low in 16. Against seven measured activation energies of eliminations from silanes, halodisilanes and germanes in the gas, r²SCAN+rVV10 with zero-point terms was off by 0.18 eV on average (8%), and missed our mark on the changes between like reactions (0.28 eV off, or about 100% of their mean size). On those molecules ωB97M-V (7%) and CCSD(T) (5%) met our marks. The highest step of one atom's removal didn't predict the measured activation energies of eight whole etches of Si and SiO₂, and missed our mark. Three of those, all by halogens or their atoms, had a stage for which no path to a stable product was found, and the other five were off by 0.8 eV on average (about 80%). These checks, and any counts of repeated searches, are from calculations in our DFT code, another code. The quickest 26 of 28 steps that were searched afresh in both codes had the same sort of outcome, though in one a search found only a part of the path. Their r²SCAN+rVV10 barriers and other energies differed by a mean 0.018 eV (under 2%), and by at most 0.05 eV but for two reaction energies (0.13 and 0.28 eV), whose searches probably found different products. The other 2 weren't compared.", "In a random 44 steps with a whole barrier, a harder search from another seed moved that by a mean 0.04 eV (3%), and lowered no highest saddle by over 0.05 eV, but in two it found only a barrier 0.3 or 0.5 eV (5 or 48%) higher. Of eight with a partial or stray path, it lowered one by 1.05 eV (75% of those barriers' mean). Of 11 with no barrier, it gave a saddle in one. ", "Energies are electronic ones, extrapolated to no smearing, with no zero-point, thermal or entropy terms and no spin–orbit coupling. They hold for this slab and coverage, and the slab's size wasn't varied for this case."], "doubts": ["Some of these results are doubtful; see the notes after them."], "reacting_bonds": {"mechanism_searched": "The reacting Si atom gains SH, and the O atom from which it parts gains H.", "site_and_mechanism": "directly", "bonds_to_form": ["Si85–S146", "O77–H147"], "bonds_to_break": ["S146–H147", "Si85–O77"]}, "outcome": "One saddle was found on the path.", "values": [{"quantity": "barrier", "definition": "The energy of the saddle less that of the adsorbed complex. The path itself starts 1.41 eV above the latter, and no barrier between those two was calculated.", "eV": {"r²SCAN+rVV10": 2.02, "CCSD(T) on a cluster": 2.41, "HSE06-D3(BJ)": 2.1, "rev-vdW-DF2": 1.93, "RPBE": 2.42, "ωB97M-V on a cluster": 2.25}, "agreement": "The slab's 3 methods with dispersion span 0.17 eV, or 8% of r²SCAN+rVV10's value.", "zero_point_term_to_add_eV": {"r²SCAN+rVV10": -0.06}}, {"quantity": "saddle's energy from the gas", "definition": "The energy of the saddle less that of the reactants apart. It's negative where the saddle lies below the gas's level.", "eV": {"r²SCAN+rVV10": 1.51, "CCSD(T) on a cluster": 1.91, "HSE06-D3(BJ)": 1.58, "rev-vdW-DF2": 1.45, "RPBE": 2.27, "ωB97M-V on a cluster": 1.75}, "agreement": "The slab's 3 methods with dispersion agree on the sign, and span 0.13 eV, or 9% of r²SCAN+rVV10's value. RPBE, without dispersion, has the same sign as r²SCAN+rVV10.", "zero_point_term_to_add_eV": {"r²SCAN+rVV10": 0.01}}, {"quantity": "reverse barrier", "definition": "The energy of the saddle less that of the path's end.", "eV": {"r²SCAN+rVV10": 1.14, "CCSD(T) on a cluster": 1.35, "HSE06-D3(BJ)": 1.19, "rev-vdW-DF2": 1.06, "RPBE": 1.18, "ωB97M-V on a cluster": 1.32}, "agreement": "The slab's 3 methods with dispersion span 0.13 eV, or 11% of r²SCAN+rVV10's value.", "zero_point_term_to_add_eV": {"r²SCAN+rVV10": -0.13}}, {"quantity": "adsorption energy", "definition": "The energy of the adsorbed complex less that of the reactants apart. It's negative where the gas binds, before it reacts. Only places near the reacting sites were searched.", "eV": {"r²SCAN+rVV10": -0.5, "CCSD(T) on a cluster": -0.5, "HSE06-D3(BJ)": -0.52, "rev-vdW-DF2": -0.48, "RPBE": -0.15, "ωB97M-V on a cluster": -0.51}, "agreement": "The slab's 3 methods with dispersion agree on the sign, and span 0.04 eV, or 8% of r²SCAN+rVV10's value. RPBE, without dispersion, has the same sign as r²SCAN+rVV10.", "zero_point_term_to_add_eV": {"r²SCAN+rVV10": 0.06}}, {"quantity": "reaction energy", "definition": "The energy of the path's end less that of the reactants apart. It's negative where the step releases energy. The product is the minimum in which this path ends, and may not be the lowest.", "eV": {"r²SCAN+rVV10": 0.38, "CCSD(T) on a cluster": 0.56, "HSE06-D3(BJ)": 0.39, "rev-vdW-DF2": 0.39, "RPBE": 1.09, "ωB97M-V on a cluster": 0.43}, "agreement": "The slab's 3 methods with dispersion agree on the sign, and span 0.01 eV, or 3% of r²SCAN+rVV10's value. RPBE, without dispersion, has the same sign as r²SCAN+rVV10.", "zero_point_term_to_add_eV": {"r²SCAN+rVV10": 0.13}}], "rate_constants": {"about": "log₁₀ of rates in s⁻¹ over one saddle at one site, by harmonic transition-state theory. Each takes its method's energies, and r²SCAN+rVV10's quantum vibrations of the atoms that the zero-point terms cover, with those under 50 cm⁻¹ raised to that. The spread is that of the methods with dispersion. It isn't the whole error, since tunnelling, other paths, anharmonic motion and the other atoms' entropy are left out. None is given where a barrier is too low for the theory, or from a molecule that the method binds by under 3kT. They haven't been checked against measurements, and aren't rates of growth or etching.", "tables": [{"of": "From the gas over the saddle. It's for a free site and an ideal gas at 1 Torr, and holds while adsorbed molecules mostly desorb again. None is given where they would mostly fill the site.", "rates": [{"celsius": 25, "log10_per_second": {"r²SCAN+rVV10": -24.2, "CCSD(T) on a cluster": -30.9, "HSE06-D3(BJ)": -25.4, "rev-vdW-DF2": -23.0, "RPBE": -37.0, "ωB97M-V on a cluster": -28.1}, "spread_in_decades": 7.9}, {"celsius": 250, "log10_per_second": {"r²SCAN+rVV10": -13.2, "CCSD(T) on a cluster": -17.0, "HSE06-D3(BJ)": -13.9, "rev-vdW-DF2": -12.6, "RPBE": -20.5, "ωB97M-V on a cluster": -15.5}, "spread_in_decades": 4.4}, {"celsius": 600, "log10_per_second": {"r²SCAN+rVV10": -7.2, "CCSD(T) on a cluster": -9.5, "HSE06-D3(BJ)": -7.6, "rev-vdW-DF2": -6.8, "RPBE": -11.6, "ωB97M-V on a cluster": -8.5}, "spread_in_decades": 2.7}]}, {"of": "From the adsorbed complex over the saddle. The molecule can desorb instead, so this doesn't rank gases by how readily they react.", "rates": [{"celsius": 25, "log10_per_second": {"r²SCAN+rVV10": -21.7, "CCSD(T) on a cluster": -28.3, "HSE06-D3(BJ)": -23.0, "rev-vdW-DF2": -20.2, "RPBE": -28.6, "ωB97M-V on a cluster": -25.7}, "spread_in_decades": 8.1}, {"celsius": 250, "log10_per_second": {"r²SCAN+rVV10": -7.6, "CCSD(T) on a cluster": -11.4, "HSE06-D3(BJ)": -8.3, "rev-vdW-DF2": -6.7, "RPBE": null, "ωB97M-V on a cluster": -9.8}, "spread_in_decades": 4.7}, {"celsius": 600, "log10_per_second": {"r²SCAN+rVV10": 0.0, "CCSD(T) on a cluster": -2.3, "HSE06-D3(BJ)": -0.5, "rev-vdW-DF2": 0.5, "RPBE": null, "ωB97M-V on a cluster": -1.4}, "spread_in_decades": 2.8}]}, {"of": "Backwards from the path's end over the saddle.", "rates": [{"celsius": 25, "log10_per_second": {"r²SCAN+rVV10": -4.7, "CCSD(T) on a cluster": -8.3, "HSE06-D3(BJ)": -5.7, "rev-vdW-DF2": -3.4, "RPBE": -5.4, "ωB97M-V on a cluster": -7.8}, "spread_in_decades": 4.9}, {"celsius": 250, "log10_per_second": {"r²SCAN+rVV10": 2.6, "CCSD(T) on a cluster": 0.6, "HSE06-D3(BJ)": 2.1, "rev-vdW-DF2": 3.4, "RPBE": 2.3, "ωB97M-V on a cluster": 0.9}, "spread_in_decades": 2.8}, {"celsius": 600, "log10_per_second": {"r²SCAN+rVV10": 6.6, "CCSD(T) on a cluster": 5.4, "HSE06-D3(BJ)": 6.3, "rev-vdW-DF2": 7.1, "RPBE": 6.4, "ωB97M-V on a cluster": 5.5}, "spread_in_decades": 1.7}]}]}, "notes": ["A separate search over sites and conformers found no product of this equation alone that lies more than 0.05 eV below this path's."], "states": {"about": "All of these are r²SCAN+rVV10's, unless a key names another method. An atom's number is its place in the cell, and a bonded neighbour is any atom within about 1.3 times the sum of the covalent radii, which at a saddle can be a mere contact. Energies count from the surface before the step, with any arriving gas far away. An imaginary wavenumber is from DFT's curvature along a direction that the optimiser's model gave, so its size is roughly a lower limit. Stiff vibrations are the harmonic ones above 1300 cm⁻¹, of the atoms around the reacting bonds alone. A slab's gap and edges are those of the whole thin slab at its k-points, surface states and underside included, so they aren't the material's own. Where a molecule has no bound empty level, its LUMO is a state of its box. The dipole is the whole cell's, and is positive where its positive end is on top. Bader's charges are from VASP's smooth valence density, in basins that critic2 found, and in tests lay up to 0.23 e from those of our DFT code (about 6% of Si's, and 10% of H's). ", "in_order": [{"state": "the surface before the step", "is": "a minimum", "lengths_Å": {"Si85–O77": 1.6}, "bonded_neighbours_Å": {"O77": "Si85 1.60, Si70 1.63", "Si85": "F145 1.58, F144 1.58, O77 1.60, O78 1.60"}, "bader_charges_e": {"O77": -1.62, "Si85": 3.27}, "gap_eV": {"r²SCAN+rVV10": 6.22, "HSE06-D3(BJ)": 7.41}, "band_edges_from_the_vacuum_eV": {"r²SCAN+rVV10": {"highest_filled": -8.17, "lowest_empty": -1.95}, "HSE06-D3(BJ)": {"highest_filled": -9.11, "lowest_empty": -1.7}}, "dipole_e_Å": -0.09, "angles_deg": {"Si85–O77–Si70": 141}}, {"state": "the arriving gas", "is": "a molecule of H₂S", "lengths_Å": {"S146–H147": 1.34}, "stiff_vibrations_per_cm": [2692, 2705], "bonded_neighbours_Å": {"S146": "H147 1.34, H148 1.34", "H147": "S146 1.34"}, "bader_charges_e": {"S146": 0.12, "H147": -0.06}, "homo_lumo_gap_eV": {"r²SCAN+rVV10": 6.15, "HSE06-D3(BJ)": 6.45}}, {"state": "the adsorbed complex", "is": "a minimum off the path, the lowest that was found with the gas whole, which may lie at another site", "energy_eV": -0.5, "lengths_Å": {"S146–H147": 1.35, "S146–H127": 2.25, "H147–O125": 2.15}, "stiff_vibrations_per_cm": [2593, 2680], "bonded_neighbours_Å": {"O125": "H131 0.97, Si91 1.62", "H127": "O121 0.98", "S146": "H148 1.34, H147 1.35", "H147": "S146 1.35"}, "bader_charges_e": {"O125": -1.5, "H127": 0.68, "S146": 0.04, "H147": 0.05, "sum over the atoms from the gas": 0.05}, "gap_eV": {"r²SCAN+rVV10": 5.31, "HSE06-D3(BJ)": 6.15}, "dipole_e_Å": -0.05}, {"state": "the path's start", "is": "a minimum", "energy_eV": 0.91, "lengths_Å": {"Si85–S146": 2.4, "O77–H147": 2.57, "S146–H147": 1.35, "Si85–O77": 1.69}}, {"state": "the saddle", "is": "a saddle", "energy_eV": 1.51, "lengths_Å": {"Si85–S146": 2.27, "O77–H147": 1.36, "S146–H147": 1.54, "Si85–O77": 1.85}, "angles_deg": {"H147–S146–Si85": 67, "O77–Si85–S146": 79, "S146–H147–O77": 131, "Si85–O77–H147": 83}, "imaginary_wavenumber_per_cm": 985, "stiff_vibrations_per_cm": [1544, 2654], "bonded_neighbours_Å": {"O77": "Si70 1.65, Si85 1.85", "Si85": "F145 1.59, F144 1.66, O78 1.61, O77 1.85, S146 2.27", "S146": "H148 1.35, H147 1.54, Si85 2.27", "H147": "S146 1.54"}, "bader_charges_e": {"O77": -1.52, "Si85": 3.17, "S146": -0.41, "H147": 0.41, "sum over the atoms from the gas": 0.04}, "gap_eV": {"r²SCAN+rVV10": 6.24, "HSE06-D3(BJ)": 7.19}, "dipole_e_Å": 0.11}, {"state": "the path's end", "is": "a minimum", "energy_eV": 0.38, "lengths_Å": {"Si85–S146": 2.11, "O77–H147": 0.97, "S146–H147": 3.14, "Si85–O77": 2.53}, "stiff_vibrations_per_cm": [2534, 3699], "bonded_neighbours_Å": {"O77": "H147 0.97, Si70 1.64", "Si85": "F145 1.58, F144 1.61, O78 1.60, S146 2.11", "S146": "H148 1.35, Si85 2.11", "H147": "O77 0.97"}, "bader_charges_e": {"O77": -1.48, "Si85": 3.12, "S146": -0.71, "H147": 0.68, "sum over the atoms from the gas": 0.06}, "gap_eV": {"r²SCAN+rVV10": 5.73, "HSE06-D3(BJ)": 6.59}, "dipole_e_Å": -0.17}]}, "structures": {"about": "Positions in Å of the reacting groups and the atoms that hold them, with the vacuum along +z. The minima and saddles are r²SCAN+rVV10's. The slab is periodic in its plane, so two bonded atoms may be printed a cell apart.", "the path's start": "Si70 -5.93 9.08 12.57; O77 -4.99 10.26 13.19; O78 -2.63 11.07 13.65; Si85 -3.74 10.10 14.31; F144 -2.90 9.94 15.75; F145 -3.64 8.50 14.12; S146 -5.14 11.28 15.86; H147 -6.09 11.71 15.00; H148 -5.85 10.19 16.19", "the saddle": "Si70 -5.96 9.06 12.57; O77 -5.08 10.28 13.24; O78 -2.66 11.02 13.63; Si85 -3.68 10.07 14.44; F144 -2.69 9.87 15.76; F145 -3.72 8.50 14.16; S146 -5.19 11.15 15.73; H147 -5.66 10.94 14.28; H148 -5.79 10.00 16.11", "the path's end": "Si70 -6.01 9.05 12.52; O77 -5.19 10.38 13.03; O78 -2.69 11.15 13.79; Si85 -3.47 10.26 14.87; F144 -2.36 10.06 16.03; F145 -3.67 8.78 14.37; S146 -4.98 11.06 16.11; H147 -5.76 11.17 13.07; H148 -6.06 10.77 15.36"}, "notes_on_the_results": {"doubts": ["The path's start lies 1.41 eV above the adsorbed complex. No path up to it was converged, so a higher saddle may lie there."]}, "run_times": ["search for the lowest product with the learned potential PET-MAD and D3(BJ) (148 atoms): 738 s on 16 vCPUs (AMD EPYC).", "search for the step's paths with the learned potential PET-MAD and D3(BJ) (148 atoms): 6,426 s on 16 vCPUs (AMD EPYC).", "starts for a second search with the learned potential PET-MAD and D3(BJ) (148 atoms): 452 s on 8 vCPUs (AMD EPYC).", "searches for saddles and their ends with a learned potential, and not DFT (148 atoms): 44 s on one shared H100.", "single points on a second search's paths with the learned potential PET-MAD and D3(BJ) (148 atoms): 145 s on 4 vCPUs (AMD EPYC).", "first guesses at the step's saddles with the learned potential PET-MAD and D3(BJ) (148 atoms): 670 s on 16 vCPUs (AMD EPYC).", "relaxations with a learned potential, and not DFT (148 atoms): 67 s on one shared H100.", "checks of the proposed structures with the learned potential PET-MAD and D3(BJ) (148 atoms): 28 s on 8 vCPUs (AMD EPYC).", "single points of a molecule or a capped cluster in HSE06-D3(BJ), ωB97M-V, r²SCAN+rVV10, in a triple-zeta basis, in PySCF, 5 runs (3 to 13 atoms): 10 to 93 s each on 8 vCPUs (Intel Xeon).", "CCSD(T) of a molecule or a capped cluster in a triple-zeta basis, with MP2 in a quadruple-zeta one, in PySCF, 2 runs (3 to 10 atoms): 8 to 93 s each on 8 vCPUs (Intel Xeon).", "CCSD(T) of a molecule or a capped cluster in a triple-zeta basis, with MP2 in a quadruple-zeta one, in PySCF, 3 runs (13 atoms): 157 to 198 s each on 16 vCPUs (AMD EPYC)."]}